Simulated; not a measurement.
{"formula": "Tl2CuBr3Cl", "space_group": "Immm", "property": "relaxed structure and formation energy", "method": {"name": "r²SCAN+rVV10", "program": "our DFT code"}, "notes": ["A learned potential took the relaxation's first steps, and DFT finished it. No distortion of lower symmetry was looked for, except any that an order of spins or orbitals brings, so the crystal may be unstable against one.", "The values with spin–orbit coupling rest on a further run, with no atom moved and the spins started along c. All the others leave it out. In our tests on six compounds, our DFT code and VASP differed by 0.01 eV per atom on average in the coupling's effect on the formation energy.", "The hull is built from a list of measured and predicted phases of these elements, in the same method. Most of those were relaxed by a learned potential and then loosely by DFT, which in a few left the potential's cell as it was.", "In our tests the cohesive energies of 22 transition metals missed by 0.4 eV per atom on average, and a compound carries its elements' errors in proportion.", "Without spin–orbit coupling, which lowers free atoms of Tl, Pb, Bi and Po, the cohesive energy is too high.", "The states at the Fermi level are averaged over about 0.1 eV.", "A label such as Br1 counts that element's sites, in the structure's order.", "The formation energy is relative to hcp Tl, fcc Cu, solid Br₂ and Cl₂ molecules.", "Our list of phases has no other structure of this formula, so none was compared.", "r²SCAN binds monovalent Cu in halides too weakly against divalent Cu and the metal, by 0.3 to 0.5 eV for each Cu atom in our tests against measurement. So it makes the real CuCl, CuBr and CuI unstable, and halides with less Cu too stable.", "Without a U, r²SCAN+rVV10 can turn an insulating oxide or halide with moments into a metal.", "r²SCAN+rVV10 can give a metal moments that are too large, or that the real one lacks, and can choose the wrong order."], "caution": "Some of these results are doubtful; see the notes after them.", "structure": {"cell": {"a": 4.847, "b": 5.078, "c": 16.024}, "sites": [["Tl", "4i", 0, 0, 0.3604], ["Cu", "2a", 0, 0, 0], ["Br", "2d", 0.5, 0, 0.5], ["Br", "4i", 0, 0, 0.1583], ["Cl", "2b", 0, 0.5, 0.5]], "relaxed_in": "r²SCAN+rVV10", "before_relaxation": {"source": "a calculated one from the Alexandria database", "space_group": "Immm", "cell": {"a": 4.959, "b": 5.219, "c": 16.368}, "sites": [["Tl", "4i", 0, 0, 0.3612], ["Cu", "2a", 0, 0, 0], ["Br", "2d", 0.5, 0, 0.5], ["Br", "4i", 0, 0, 0.1555], ["Cl", "2b", 0, 0.5, 0.5]]}}, "values": {"formation_energy_eV_per_atom": -0.793, "energy_above_hull_meV_per_atom": 21, "cohesive_energy_eV_per_atom": 2.88, "band_gap_eV": 0.0, "states_at_fermi_level_per_eV_per_atom": 0.15, "unenhanced_sommerfeld_coefficient_mJ_per_K2_per_mol_of_atoms": 0.35, "density_g_per_cm3": 6.29, "volume_Å3_per_atom": 28.17, "magnetic_order": "antiferromagnetic", "kind_of_order_is_decided_in_this_method": false, "net_moment_μB_per_formula_unit": 0.0, "formation_energy_with_spin_orbit_eV_per_atom": -0.741, "band_gap_with_spin_orbit_eV": 0.0, "states_at_fermi_level_with_spin_orbit_per_eV_per_atom": 0.16, "dimensions_of_bonding": 3, "is_polar": false, "nearest_neighbours_Å": {"Cu–Cl": 2.42, "Cu–Br": 2.54, "Tl–Br": 3.24}, "neighbours": {"Tl": "7 Br (1 at 3.24, 2 at 3.30 and 4 at 3.52 Å)", "Cu": "2 Cl at 2.42 Å and 4 Br at 2.54 Å [CuCl₂Br₄ octahedron]", "Br1": "2 Cu at 2.54 Å (180° apart) and 4 Tl at 3.30 Å", "Br2": "1 Cu at 2.54 Å and 5 Tl (1 at 3.24 and 4 at 3.52 Å)", "Cl": "2 Cu at 2.42 Å (180° apart)"}, "shortest_distances_of_other_pairs_Å": {"Tl–Cl": 3.38}, "lowest_mixture_of_other_formulas": [{"formula": "Tl2CuBr2Cl2", "space_group": "Cmce", "share_of_atoms": 0.5, "formation_energy_eV_per_atom": -0.9, "structure_is_by_analogy": true}, {"formula": "TlCuBr3", "space_group": "P2_1/c", "share_of_atoms": 0.357, "formation_energy_eV_per_atom": -0.636, "structure_is_by_analogy": true}, {"formula": "TlBr", "space_group": "Pm-3m", "share_of_atoms": 0.143, "formation_energy_eV_per_atom": -0.954, "structure_is_from": "the Materials Project"}], "energy_above_that_mixture_meV_per_atom": 21}, "notes_on_the_results": {"notes": ["Through its 7 Br, Tl shares faces with 2 Tl, edges with 7 Tl and 4 Cu, and corners with 6 Tl and 1 Cu. Through its 4 Br and 2 Cl, Cu shares edges with 8 Tl, and corners with 2 Tl and 4 Cu (Cu–Cl/Br–Cu 180°).", "The magnetic order is undecided, since the lowest states are too close to rank with confidence.", "In its magnetic order, a distortion shifts atoms by up to 0.01 Å, which is averaged out in the structure that is given.", "It has no gap, as the valence and conduction bands overlap, by at least 0.62 eV.", "With spin–orbit coupling it has no gap, as the valence and conduction bands overlap by at least 0.60 eV. Without it there is none, as they overlap by at least 0.62 eV. The two overlaps come from different k-points, so a change in them needn't all be the coupling's."], "on_the_method": {"known_error": "On compounds with a large volume per atom in our tests, it missed measured formation enthalpies by 0.06 eV per atom and volumes by 1.7% on average. Its competing phases and elements may have used any of our builds. Put on one zero, their energies agreed within 0.13 meV per atom in nine of ten, but about one magnetic run in fifty ended in another state."}}, "run_times": {"relaxation_and_ground_state": ["The learned potential PET-MAD, first guess at the structure, which DFT may not use (7 atoms): 13 s on 4 vCPUs (AMD EPYC).", "Our DFT code, r²SCAN+rVV10 single point, 4 runs (7 atoms): from 11 s (120 k-points, light settings) to 14 s (128 k-points, spin-polarised, light settings) on 4 vCPUs (Intel Xeon), summing to 50 s.", "Our DFT code, r²SCAN+rVV10 single point, 7 runs (spin-polarised, light settings): from 7 s (7 atoms, 256 k-points) to 47 s (28 atoms, 64 k-points) on 16 vCPUs (Intel Xeon), summing to 2.3 min.", "Our DFT code, r²SCAN+rVV10 relaxation, 5 runs (spin-polarised): from 18 s (7 atoms, 240 k-points, 6 steps) to 3.4 min (28 atoms, 144 k-points, 4 steps) on 16 vCPUs (Intel Xeon), summing to 5.6 min.", "Our DFT code, r²SCAN+rVV10 single point with band energies, 3 runs (28 atoms, 144 k-points, spin-polarised): from 1.7 min (bands at 15 k-points) to 3.4 min (bands at 111 k-points) on 16 vCPUs (Intel Xeon), summing to 7.0 min.", "Our DFT code, r²SCAN+rVV10 single point with density of states (28 atoms, 36 k-points, 288-point k-mesh for the density of states, spin-polarised): 74 s on 16 vCPUs (Intel Xeon).", "Our DFT code, r²SCAN+rVV10+SOC single point with density of states (28 atoms, 36 k-points, 288-point k-mesh for the density of states): 2.0 min on 16 vCPUs (AMD EPYC).", "Our DFT code, r²SCAN+rVV10+SOC single point with band energies (28 atoms, 36 k-points, bands at 12 k-points): 2.3 min on 16 vCPUs (Intel Xeon).", "Together these used 5.5 vCPU-hours."]}}